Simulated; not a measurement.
{"formula": "Ti4Ni2O", "space_group": "Fd-3m", "property": "dilute substitutional solute", "of": {"solute": "Cu"}, "method": {"name": "r²SCAN supercell, relaxed in a fixed cell and corrected for its strain", "program": "dft", "known_error": "In pure non-magnetic metals, plain r²SCAN missed 22 measured heats of solution by 0.13 eV on average and up to 0.5, 32 changes of volume by 0.6 Å³ and up to 3.8, with transition metals' the worst, and 18 bindings with a vacancy by 0.07 eV and up to 0.2, and all three heats at saturation were 0.3 to 0.7 eV too high; no compound was checked; no magnet was checked in this functional."}, "notes": ["One atom of Cu took the place of one of Ni or Ti or O in a ferromagnetic supercell of 112 atoms that repeats every 11.3 Å, and the atoms were relaxed in the fixed cell. Each of four unlike sites was calculated.", "An element's sites are numbered in the order in which the structure lists them.", "The remaining notes are on the crystal's structure and ground state.", "r²SCAN can give a metal moments that are too large, or that the real one lacks, and can choose the wrong order."], "caution": "Some of these results are doubtful; see the notes after them.", "structure": {"origin_choice": 2, "cell": {"a": 11.285}, "sites": [["Ti", "16c", 0, 0, 0], ["Ti", "48f", 0.4416, 0.125, 0.125], ["Ni", "32e", 0.207, 0.207, 0.207], ["O", "16d", 0.5, 0.5, 0.5]], "relaxed_in": "r²SCAN", "starting_structure": "a measured one from the Crystallography Open Database"}, "values": {"replaces": "Ni", "heat_of_solution_from_its_element_eV": -0.37, "chemical_potential_of_the_replaced_atom_for_that_heat_from_its_element_eV": -0.94, "heat_of_solution_at_saturation_eV": -0.04, "change_of_volume_Å3_per_solute_atom": 1.0}, "ground_state": {"method": "r²SCAN", "program": "dft", "energy_above_hull_meV_per_atom": 0, "magnetic_order": "ferromagnetic"}, "notes_on_the_results": {"notes": ["Those differ slightly, which adds to the error of any difference between the runs, and can by itself fail a check.", "Its heat of solution on Ni is −0.37 eV, counted from fcc Cu (space group Fm-3m), so dissolving it gives off heat. That is for the growth of the host that favours the solute most, with a chemical potential, counted from the element at 0 K, of −0.94 eV for Ni, in equilibrium with solid Ti₃O from the Materials Project and solid Ti₆O from the Materials Project. The heat would be 0.82 eV on Ti1, 1.10 eV on Ti2 and 2.70 eV on O, in the growth that favours each. So those differences needn't be site preferences. The Cu prefers the site of Ni to that of Ti1 by 1.65 eV where the host is grown poorest in Ni, the site of Ni to that of Ti1 by 0.70 eV where it is poorest in Ti, and the site of Ni to that of Ti1 by 1.59 eV where it is poorest in O. At saturation the heat on Ni is −0.04 eV, with chemical potentials, counted from the elements at 0 K, of −0.02 eV for Cu and −0.64 eV for Ni, in equilibrium with solid Ti₄Cu₂O from the Materials Project. With little or no cost even then, it may dissolve far beyond the dilute limit, or form a compound that isn't listed.", "With the Cu on Ni, relaxing moves the nearest atoms: 6 Ti by 0.03 Å outwards; 3 Ni by 0.01 Å outwards. The Cu stays on the site, and as nearest neighbours has 9 Ti at 2.47 to 2.96 Å and 3 Ni at 2.64 Å. By the cell's stress and the host's bulk modulus, each atom of Cu would swell the crystal by 1.0 Å³, or 8% of a mean atom's volume. The Cu has next to no moment. It changes the crystal's net moment by −0.76 μB.", "On Ti1 the Cu would change the volume by −7.0 Å³, and has 6 Ni at 2.41 Å. On Ti2 it would change the volume by −2.8 Å³, and has 2 O at 2.42 Å, 4 Ni at 2.65 to 2.70 Å and 2 Ti at 2.69 Å. On O it would change the volume by +13.9 Å³, and has 6 Ti at 2.34 Å.", "No site between the atoms was calculated. Each cell was relaxed again after the Cu had been pushed 0.3 Å off its place, so that no symmetry could hold it. That relaxation didn't finish for the lone Cu on Ti2 and the lone Cu on O. A lower form may still have been missed. Zero-point motion and the entropy of vibrations are left out."]}, "run_times": {"this_property": ["Choice of a supercell, 2 runs: 1 to 2 s each on 16 vCPUs (Intel Xeon).", "r²SCAN single point (28 atoms, 500 k-points, spin-polarised): 31 s on 16 vCPUs (AMD EPYC).", "r²SCAN single point, 13 runs (spin-polarised): from 29 s (28 atoms, 500 k-points) to 9.9 min (112 atoms, 5×5×5 k-mesh) on 16 vCPUs (AMD EPYC), summing to 52 min.", "r²SCAN single point (112 atoms, 5×5×5 k-mesh, spin-polarised): 8.6 min on 32 vCPUs (AMD EPYC).", "r²SCAN relaxation in a fixed cell, 8 runs (112 atoms, 3×3×3 k-mesh, spin-polarised): from 2.4 min (4 steps) to 9.4 min (6 steps) on 16 vCPUs (AMD EPYC), summing to 34 min.", "r²SCAN relaxation in a fixed cell, 2 runs (112 atoms, 3×3×3 k-mesh, spin-polarised, 5 steps): 7.3 to 7.4 h each on 16 vCPUs (AMD EPYC).", "r²SCAN relaxation in a fixed cell, unfinished, 2 runs (112 atoms, 3×3×3 k-mesh, spin-polarised): 9.2 h each on 16 vCPUs (AMD EPYC).", "Together these used 559 vCPU-hours.", "Its runs, timed or not, include those on the perfect crystal, but not any shared ones behind its elements' energies and its competing phases."]}}